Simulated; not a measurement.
{"material": "amorphous Hf₀.₆P₀.₄O₂.₂ on GaN", "family": "amorphous insulators on GaN and silicon carbide", "design": {"channel": "GaN", "host": "Hf", "guest": "P", "share": 0.4, "nitrogen": 0}, "what": "one periodic stack of amorphous Hf₀.₆P₀.₄O₂.₂ and GaN(0001), with two interfaces", "formula": "Ga120Hf21H18N120O86P14", "method": "Quenched from the melt with the learned potential PET-MAD, and partly relaxed in r²SCAN with the channel's inner planes held. The barriers use this stack's line-up, HSE06 edges for the channel, and dielectric-dependent PBE0 edges for the vibrating glass. The channel is two mirrored halves, whose backs are capped with hydrogen and face each other across a gap.", "check_against_measurements": {"summary": "Barriers for holes were compared with 18 photoemission values from three groups, mostly of simple oxides on GaN. A change of insulator within one group's values was 0.63 eV off, against 1.03 eV for predicting no change, but among the metal oxides alone it was hardly better than predicting no change. Barriers for electrons failed the same check (1.6 eV off, no better than no change), and oxynitrides, the interface's own dipole and the other properties are unchecked.", "properties": {"barrier for holes": {"bar": "missed, with an error in a change of 0.63 eV, where 0.5 was allowed and predicting no change gives 1.03", "least_change_taken_as_resolved": "0.65 eV"}}, "failed": {"barrier for electrons": "an error in a change of 1.63 eV, against a bar of 0.50 and 1.60 for predicting no change"}}, "known_limit": "Against 12 measured cases on GaN and SiC, ten of this method's conduction edges were within about 0.8 eV, as often high as low. MgO's was about 3 eV too low, and that of an oxide of Al and Ti 1.5 eV too high. So a change in the barrier for electrons between insulators was no better than predicting none.", "caveats": ["By our own rule, a cell is partly crystallised if its cations' strongest Bragg peak is over half a perfect crystal's. Glassy ones have 0.15 to 0.4 of it, and some lie between.", "The hybrid's gaps of these glasses can miss those of real films by about 2 eV either way. Silica's is 9.9 eV against a measured 8.9 (Afanas'ev and Stesmans, 2000), and MgO's barriers on GaN are 2.3 eV for holes and 0.1 for electrons, against a measured 1.2 and 2.8 (Supardan and colleagues, 2019)."], "against_photoemission": "This very pair wasn't compared. In the check's HfO₂ on GaN, the barrier for holes is 0.31 eV above the median of 2 series of measurements (whose values span 1.3 eV). This design may miss by another amount.", "quench_ps": 13.8, "partly_crystallised": false, "strongest_bragg_peak_of_the_cations": 0.317, "barriers_ev": {"electrons": 2.224, "holes": 2.191}, "r2scan_gap_at_one_k_point_ev": 2.082, "largest_force_left_ev_angstrom": 0.036, "structure_from_learned_potential": {"lattice_angstrom": [[9.567, 5.524, 0.0], [-9.567, 5.524, 0.0], [0.0, 0.0, 47.012]], "sites_fractional": [["Ga", 0.005, 0.502, 0.5946], ["Ga", 0.1594, 0.8293, 0.5975], ["Ga", 0.9934, 0.9932, 0.5976], ["Ga", 0.1677, 0.3286, 0.5988], ["Ga", 0.3351, 0.6753, 0.5986], ["Ga", 0.3341, 0.1658, 0.5936], ["Ga", 0.5011, 0.5034, 0.597], ["Ga", 0.6636, 0.8407, 0.5994], ["Ga", 0.5008, 0.007, 0.598], ["Ga", 0.6769, 0.3361, 0.597], ["Ga", 0.8281, 0.6621, 0.5973], ["Ga", 0.8357, 0.1678, 0.5948], ["N", 0.1686, 0.6678, 0.5828], ["N", 0.3296, 0.9942, 0.583], ["N", 0.1624, 0.1615, 0.5835], ["N", 0.3316, 0.5019, 0.5856], ["N", 0.5006, 0.8389, 0.5839], ["N", 0.5077, 0.3387, 0.5836], ["N", 0.666, 0.674, 0.5842], ["N", 0.8307, 0.9997, 0.5833], ["N", 0.6683, 0.1682, 0.5824], ["N", 0.8377, 0.5022, 0.5824], ["N", 0.9939, 0.8288, 0.5831], ["N", 0.0062, 0.3337, 0.5826], ["Ga", 0.1675, 0.6673, 0.5416], ["Ga", 0.3329, 0.9979, 0.5417], ["Ga", 0.165, 0.1658, 0.5418], ["Ga", 0.3325, 0.5004, 0.5427], ["Ga", 0.5006, 0.8343, 0.5424], ["Ga", 0.5023, 0.3349, 0.5417], ["Ga", 0.6671, 0.6687, 0.5423], ["Ga", 0.8325, 0.9992, 0.5418], ["Ga", 0.6664, 0.1666, 0.5414], ["Ga", 0.8337, 0.5004, 0.5413], ["Ga", 0.9993, 0.8325, 0.5419], ["Ga", 0.0014, 0.3333, 0.5414], ["N", 0.0, 0.5, 0.528], ["N", 0.1667, 0.8333, 0.528], ["N", 0.0, 0.0, 0.528], ["N", 0.1667, 0.3333, 0.528], ["N", 0.3333, 0.6667, 0.528], ["N", 0.3333, 0.1667, 0.528], ["N", 0.5, 0.5, 0.528], ["N", 0.6667, 0.8333, 0.528], ["N", 0.5, 0.0, 0.528], ["N", 0.6667, 0.3333, 0.528], ["N", 0.8333, 0.6667, 0.528], ["N", 0.8333, 0.1667, 0.528], ["Ga", 0.0, 0.5, 0.4863], ["Ga", 0.1667, 0.8333, 0.4863], ["Ga", 0.0, 0.0, 0.4863], ["Ga", 0.1667, 0.3333, 0.4863], ["Ga", 0.3333, 0.6667, 0.4863], ["Ga", 0.3333, 0.1667, 0.4863], ["Ga", 0.5, 0.5, 0.4863], ["Ga", 0.6667, 0.8333, 0.4863], ["Ga", 0.5, 0.0, 0.4863], ["Ga", 0.6667, 0.3333, 0.4863], ["Ga", 0.8333, 0.6667, 0.4863], ["Ga", 0.8333, 0.1667, 0.4863], ["N", 0.1667, 0.6667, 0.4727], ["N", 0.3333, 1.0, 0.4727], ["N", 0.1667, 0.1667, 0.4727], ["N", 0.3333, 0.5, 0.4727], ["N", 0.5, 0.8333, 0.4727], ["N", 0.5, 0.3333, 0.4727], ["N", 0.6667, 0.6667, 0.4727], ["N", 0.8333, 1.0, 0.4727], ["N", 0.6667, 0.1667, 0.4727], ["N", 0.8333, 0.5, 0.4727], ["N", 0.0, 0.8333, 0.4727], ["N", 1.0, 0.3333, 0.4727], ["Ga", 0.1667, 0.6667, 0.4311], ["Ga", 0.3333, 1.0, 0.4311], ["Ga", 0.1667, 0.1667, 0.4311], ["Ga", 0.3333, 0.5, 0.4311], ["Ga", 0.5, 0.8333, 0.4311], ["Ga", 0.5, 0.3333, 0.4311], ["Ga", 0.6667, 0.6667, 0.4311], ["Ga", 0.8333, 1.0, 0.4311], ["Ga", 0.6667, 0.1667, 0.4311], ["Ga", 0.8333, 0.5, 0.4311], ["Ga", 0.0, 0.8333, 0.4311], ["Ga", 1.0, 0.3333, 0.4311], ["N", 0.0, 0.5, 0.4175], ["N", 0.1667, 0.8333, 0.4175], ["N", 0.0, 0.0, 0.4175], ["N", 0.1667, 0.3333, 0.4175], ["N", 0.3333, 0.6667, 0.4175], ["N", 0.3333, 0.1667, 0.4175], ["N", 0.5, 0.5, 0.4175], ["N", 0.6667, 0.8333, 0.4175], ["N", 0.5, 0.0, 0.4175], ["N", 0.6667, 0.3333, 0.4175], ["N", 0.8333, 0.6667, 0.4175], ["N", 0.8333, 0.1667, 0.4175], ["Ga", 0.0, 0.5, 0.3758], ["Ga", 0.1667, 0.8333, 0.3758], ["Ga", 0.0, 0.0, 0.3758], ["Ga", 0.1667, 0.3333, 0.3758], ["Ga", 0.3333, 0.6667, 0.3758], ["Ga", 0.3333, 0.1667, 0.3758], ["Ga", 0.5, 0.5, 0.3758], ["Ga", 0.6667, 0.8333, 0.3758], ["Ga", 0.5, 0.0, 0.3758], ["Ga", 0.6667, 0.3333, 0.3758], ["Ga", 0.8333, 0.6667, 0.3758], ["Ga", 0.8333, 0.1667, 0.3758], ["N", 0.1667, 0.6667, 0.3622], ["N", 0.3333, 1.0, 0.3622], ["N", 0.1667, 0.1667, 0.3622], ["N", 0.3333, 0.5, 0.3622], ["N", 0.5, 0.8333, 0.3622], ["N", 0.5, 0.3333, 0.3622], ["N", 0.6667, 0.6667, 0.3622], ["N", 0.8333, 1.0, 0.3622], ["N", 0.6667, 0.1667, 0.3622], ["N", 0.8333, 0.5, 0.3622], ["N", 0.0, 0.8333, 0.3622], ["N", 1.0, 0.3333, 0.3622], ["H", 0.3333, 1.0, 0.3405], ["H", 0.1667, 0.1667, 0.3405], ["H", 0.3333, 0.5, 0.3405], ["H", 0.5, 0.8333, 0.3405], ["H", 0.6667, 0.6667, 0.3405], ["H", 0.6667, 0.1667, 0.3405], ["H", 0.8333, 0.5, 0.3405], ["H", 0.0, 0.8333, 0.3405], ["H", 1.0, 0.3333, 0.3405], ["Ga", 0.9962, 0.4979, 0.0021], ["Ga", 0.1626, 0.8255, 0.9986], ["Ga", 0.9964, 0.0016, 0.9984], ["Ga", 0.1651, 0.3315, 0.004], ["Ga", 0.3266, 0.6609, 0.0011], ["Ga", 0.3298, 0.1658, 0.0006], ["Ga", 0.4992, 0.5025, 0.0003], ["Ga", 0.664, 0.8324, 0.9979], ["Ga", 0.4954, 0.9957, 0.9993], ["Ga", 0.6588, 0.3287, 0.0004], ["Ga", 0.831, 0.6697, 1.0], ["Ga", 0.8292, 0.1673, 0.0003], ["N", 0.1619, 0.664, 0.015], ["N", 0.3272, 0.9958, 0.0125], ["N", 0.1632, 0.1615, 0.0145], ["N", 0.3318, 0.4993, 0.015], ["N", 0.4955, 0.8293, 0.0124], ["N", 0.4963, 0.3329, 0.0139], ["N", 0.664, 0.6676, 0.0139], ["N", 0.8302, 0.0008, 0.0132], ["N", 0.6617, 0.1633, 0.0137], ["N", 0.8276, 0.4982, 0.0127], ["N", 0.0025, 0.8367, 0.0126], ["N", 0.9969, 0.3326, 0.0147], ["Ga", 0.1665, 0.667, 0.0558], ["Ga", 0.3322, 0.9989, 0.0546], ["Ga", 0.1659, 0.1646, 0.0556], ["Ga", 0.334, 0.5006, 0.0559], ["Ga", 0.5003, 0.833, 0.0545], ["Ga", 0.4996, 0.3336, 0.0553], ["Ga", 0.6664, 0.6673, 0.055], ["Ga", 0.8331, 0.9998, 0.0546], ["Ga", 0.666, 0.166, 0.0551], ["Ga", 0.8322, 0.5001, 0.055], ["Ga", 0.0013, 0.8346, 0.0545], ["Ga", 0.9991, 0.333, 0.0559], ["N", 0.0, 0.5, 0.0689], ["N", 0.1667, 0.8333, 0.0689], ["N", 0.0, 0.0, 0.0689], ["N", 0.1667, 0.3333, 0.0689], ["N", 0.3333, 0.6667, 0.0689], ["N", 0.3333, 0.1667, 0.0689], ["N", 0.5, 0.5, 0.0689], ["N", 0.6667, 0.8333, 0.0689], ["N", 0.5, 0.0, 0.0689], ["N", 0.6667, 0.3333, 0.0689], ["N", 0.8333, 0.6667, 0.0689], ["N", 0.8333, 0.1667, 0.0689], ["Ga", 0.0, 0.5, 0.1105], ["Ga", 0.1667, 0.8333, 0.1105], ["Ga", 0.0, 0.0, 0.1105], ["Ga", 0.1667, 0.3333, 0.1105], ["Ga", 0.3333, 0.6667, 0.1105], ["Ga", 0.3333, 0.1667, 0.1105], ["Ga", 0.5, 0.5, 0.1105], ["Ga", 0.6667, 0.8333, 0.1105], ["Ga", 0.5, 0.0, 0.1105], ["Ga", 0.6667, 0.3333, 0.1105], ["Ga", 0.8333, 0.6667, 0.1105], ["Ga", 0.8333, 0.1667, 0.1105], ["N", 0.1667, 0.6667, 0.1241], ["N", 0.3333, 1.0, 0.1241], ["N", 0.1667, 0.1667, 0.1241], ["N", 0.3333, 0.5, 0.1241], ["N", 0.5, 0.8333, 0.1241], ["N", 0.5, 0.3333, 0.1241], ["N", 0.6667, 0.6667, 0.1241], ["N", 0.8333, 1.0, 0.1241], ["N", 0.6667, 0.1667, 0.1241], ["N", 0.8333, 0.5, 0.1241], ["N", 0.0, 0.8333, 0.1241], ["N", 1.0, 0.3333, 0.1241], ["Ga", 0.1667, 0.6667, 0.1657], ["Ga", 0.3333, 1.0, 0.1657], ["Ga", 0.1667, 0.1667, 0.1657], ["Ga", 0.3333, 0.5, 0.1657], ["Ga", 0.5, 0.8333, 0.1657], ["Ga", 0.5, 0.3333, 0.1657], ["Ga", 0.6667, 0.6667, 0.1657], ["Ga", 0.8333, 1.0, 0.1657], ["Ga", 0.6667, 0.1667, 0.1657], ["Ga", 0.8333, 0.5, 0.1657], ["Ga", 0.0, 0.8333, 0.1657], ["Ga", 1.0, 0.3333, 0.1657], ["N", 0.0, 0.5, 0.1793], ["N", 0.1667, 0.8333, 0.1793], ["N", 0.0, 0.0, 0.1793], ["N", 0.1667, 0.3333, 0.1793], ["N", 0.3333, 0.6667, 0.1793], ["N", 0.3333, 0.1667, 0.1793], ["N", 0.5, 0.5, 0.1793], ["N", 0.6667, 0.8333, 0.1793], ["N", 0.5, 0.0, 0.1793], ["N", 0.6667, 0.3333, 0.1793], ["N", 0.8333, 0.6667, 0.1793], ["N", 0.8333, 0.1667, 0.1793], ["Ga", 0.0, 0.5, 0.221], ["Ga", 0.1667, 0.8333, 0.221], ["Ga", 0.0, 0.0, 0.221], ["Ga", 0.1667, 0.3333, 0.221], ["Ga", 0.3333, 0.6667, 0.221], ["Ga", 0.3333, 0.1667, 0.221], ["Ga", 0.5, 0.5, 0.221], ["Ga", 0.6667, 0.8333, 0.221], ["Ga", 0.5, 0.0, 0.221], ["Ga", 0.6667, 0.3333, 0.221], ["Ga", 0.8333, 0.6667, 0.221], ["Ga", 0.8333, 0.1667, 0.221], ["N", 0.1667, 0.6667, 0.2346], ["N", 0.3333, 1.0, 0.2346], ["N", 0.1667, 0.1667, 0.2346], ["N", 0.3333, 0.5, 0.2346], ["N", 0.5, 0.8333, 0.2346], ["N", 0.5, 0.3333, 0.2346], ["N", 0.6667, 0.6667, 0.2346], ["N", 0.8333, 1.0, 0.2346], ["N", 0.6667, 0.1667, 0.2346], ["N", 0.8333, 0.5, 0.2346], ["N", 0.0, 0.8333, 0.2346], ["N", 1.0, 0.3333, 0.2346], ["H", 0.3333, 1.0, 0.2563], ["H", 0.1667, 0.1667, 0.2563], ["H", 0.3333, 0.5, 0.2563], ["H", 0.5, 0.8333, 0.2563], ["H", 0.6667, 0.6667, 0.2563], ["H", 0.6667, 0.1667, 0.2563], ["H", 0.8333, 0.5, 0.2563], ["H", 0.0, 0.8333, 0.2563], ["H", 1.0, 0.3333, 0.2563], ["O", 0.5262, 0.5095, 0.7663], ["O", 0.4421, 0.7648, 0.6908], ["O", 0.7367, 0.3623, 0.8563], ["O", 0.8196, 0.3214, 0.7283], ["O", 0.1631, 0.3055, 0.9653], ["O", 0.2107, 0.7075, 0.8131], ["Hf", 0.807, 0.8732, 0.6649], ["O", 0.3436, 0.1885, 0.9604], ["O", 0.4509, 0.9716, 0.8536], ["O", 0.8509, 0.2136, 0.9615], ["Hf", 0.6234, 0.1473, 0.8629], ["O", 0.9801, 0.0227, 0.9586], ["P", 0.3224, 0.1449, 0.8852], ["O", 0.6634, 0.1354, 0.7679], ["O", 0.9927, 0.5978, 0.7647], ["Hf", 0.9012, 0.1958, 0.7055], ["Hf", 0.5515, 0.9456, 0.6684], ["O", 0.7374, 0.329, 0.6351], ["Hf", 0.9983, 0.2017, 0.9378], ["P", 0.8639, 0.505, 0.8523], ["P", 0.1509, 0.6326, 0.9489], ["O", 0.9292, 0.1126, 0.7434], ["O", 0.0412, 0.1002, 0.7908], ["O", 0.1547, 0.9059, 0.7231], ["O", 0.5902, 0.1286, 0.6938], ["O", 0.1097, 0.7846, 0.6349], ["O", 0.8872, 0.3338, 0.6773], ["O", 0.1799, 0.2851, 0.6374], ["O", 0.5884, 0.3962, 0.6691], ["Hf", 0.1103, 0.2712, 0.7637], ["O", 0.9112, 0.0491, 0.9057], ["O", 0.1511, 0.6042, 0.9173], ["O", 0.959, 0.8903, 0.6939], ["O", 0.2681, 0.6163, 0.9632], ["O", 0.0933, 0.3987, 0.7328], ["O", 0.5138, 0.3942, 0.8212], ["P", 0.8337, 0.6505, 0.9002], ["Hf", 0.3442, 0.9261, 0.8186], ["Hf", 0.3325, 0.3511, 0.9405], ["O", 0.4137, 0.1323, 0.8088], ["O", 0.6422, 0.3042, 0.9609], ["O", 0.2104, 0.8865, 0.7745], ["Hf", 0.4405, 0.1685, 0.6654], ["O", 0.846, 0.7125, 0.963], ["P", 0.8962, 0.0911, 0.8742], ["O", 0.1616, 0.7705, 0.9591], ["O", 0.4651, 0.6364, 0.8026], ["O", 0.2546, 0.2146, 0.8256], ["Hf", 0.8269, 0.8364, 0.9376], ["P", 0.4459, 0.4035, 0.7408], ["O", 0.0617, 0.2057, 0.6852], ["Hf", 0.6034, 0.1955, 0.733], ["O", 0.2986, 0.2991, 0.7525], ["P", 0.2627, 0.8871, 0.7436], ["O", 0.9908, 0.5103, 0.8661], ["O", 0.3955, 0.6339, 0.7528], ["Hf", 0.8036, 0.351, 0.9335], ["O", 0.7489, 0.0729, 0.873], ["Hf", 0.1099, 0.4403, 0.8866], ["O", 0.4761, 0.4994, 0.9618], ["O", 0.4324, 0.2033, 0.8593], ["Hf", 0.2182, 0.7515, 0.6622], ["O", 0.0083, 0.2399, 0.8664], ["O", 0.6563, 0.7699, 0.7662], ["Hf", 0.0307, 0.7248, 0.7972], ["P", 0.6345, 0.5357, 0.6538], ["P", 0.513, 0.6465, 0.7716], ["O", 0.6512, 0.8691, 0.6398], ["Hf", 0.9944, 0.5195, 0.7274], ["O", 0.5021, 0.9268, 0.7959], ["O", 0.3477, 0.9471, 0.6751], ["O", 0.5282, 0.3277, 0.7361], ["O", 0.1505, 0.8964, 0.8293], ["O", 0.3617, 0.1642, 0.6309], ["O", 0.9225, 0.8272, 0.7452], ["O", 0.9364, 0.315, 0.9126], ["O", 0.8236, 0.5204, 0.9149], ["O", 0.6829, 0.8456, 0.9596], ["O", 0.9312, 0.8424, 0.8019], ["Hf", 0.073, 0.0242, 0.8291], ["O", 0.1427, 0.5992, 0.6942], ["O", 0.7583, 0.0089, 0.6882], ["O", 0.295, 0.2281, 0.6796], ["O", 0.6399, 0.2083, 0.9087], ["O", 0.4022, 0.0203, 0.7397], ["O", 0.4414, 0.4868, 0.7164], ["O", 0.1389, 0.4001, 0.7944], ["O", 0.1776, 0.0904, 0.8742], ["O", 0.2526, 0.5198, 0.8562], ["O", 0.2634, 0.4437, 0.6792], ["O", 0.0036, 0.5093, 0.961], ["O", 0.5085, 0.5205, 0.6363], ["O", 0.2546, 0.751, 0.7369], ["Hf", 0.8639, 0.9341, 0.7725], ["P", 0.6508, 0.0546, 0.7953], ["O", 0.9079, 0.9892, 0.8539], ["O", 0.5332, 0.0526, 0.6365], ["O", 0.0013, 0.471, 0.6342], ["O", 0.3409, 0.7287, 0.6363], ["O", 0.9488, 0.6679, 0.7104], ["P", 0.9892, 0.8176, 0.7176], ["Hf", 0.3172, 0.5922, 0.71], ["Hf", 0.2664, 0.5626, 0.8164], ["O", 0.3871, 0.2729, 0.9061], ["O", 0.8978, 0.56, 0.822], ["O", 0.3473, 0.04, 0.902], ["O", 0.6785, 0.1492, 0.8211], ["O", 0.7089, 0.6686, 0.9077], ["O", 0.7612, 0.5805, 0.6335], ["Hf", 0.4742, 0.1376, 0.9371], ["O", 0.7589, 0.0079, 0.7954], ["O", 0.4768, 0.0016, 0.9609], ["O", 0.9353, 0.9404, 0.6344], ["O", 0.8343, 0.618, 0.8673], ["P", 0.2064, 0.2929, 0.6695], ["P", 0.8724, 0.3346, 0.6449], ["P", 0.4071, 0.2488, 0.8255], ["O", 0.9609, 0.7865, 0.9085], ["O", 0.869, 0.2006, 0.634], ["O", 0.1817, 0.3449, 0.9139], ["O", 0.6851, 0.6633, 0.6741]]}, "structure_after_r2scan": {"lattice_angstrom": [[9.567, 5.524, 0.0], [-9.567, 5.524, 0.0], [0.0, 0.0, 47.012]], "sites_fractional": [["Ga", 0.0053, 0.501, 0.5942], ["Ga", 0.1615, 0.8292, 0.5976], ["Ga", 0.9957, 0.9934, 0.5973], ["Ga", 0.1694, 0.3287, 0.5982], ["Ga", 0.3353, 0.6738, 0.5982], ["Ga", 0.3379, 0.1668, 0.5943], ["Ga", 0.5035, 0.504, 0.5971], ["Ga", 0.6656, 0.8404, 0.5998], ["Ga", 0.5034, 0.005, 0.5974], ["Ga", 0.6758, 0.3343, 0.5966], ["Ga", 0.8297, 0.6615, 0.597], ["Ga", 0.8363, 0.1673, 0.5944], ["N", 0.1689, 0.6674, 0.5826], ["N", 0.3318, 0.995, 0.5833], ["N", 0.1659, 0.1617, 0.5837], ["N", 0.3336, 0.5014, 0.5854], ["N", 0.5024, 0.837, 0.5837], ["N", 0.5089, 0.3396, 0.5833], ["N", 0.668, 0.6741, 0.5843], ["N", 0.8325, 0.9995, 0.5833], ["N", 0.6697, 0.1682, 0.5819], ["N", 0.8376, 0.501, 0.5822], ["N", 0.9959, 0.8283, 0.5832], ["N", 0.0078, 0.3333, 0.5823], ["Ga", 0.1676, 0.6674, 0.5416], ["Ga", 0.3331, 0.9981, 0.5418], ["Ga", 0.1657, 0.1658, 0.5419], ["Ga", 0.3329, 0.5005, 0.5427], ["Ga", 0.501, 0.8341, 0.5423], ["Ga", 0.5023, 0.3351, 0.5417], ["Ga", 0.6673, 0.6688, 0.5424], ["Ga", 0.8325, 0.9989, 0.5419], ["Ga", 0.6665, 0.1667, 0.5411], ["Ga", 0.8336, 0.5003, 0.5412], ["Ga", 0.9995, 0.8324, 0.5419], ["Ga", 0.0016, 0.3333, 0.5412], ["N", 0.0, 0.5, 0.528], ["N", 0.1667, 0.8333, 0.528], ["N", 0.0, 0.0, 0.528], ["N", 0.1667, 0.3333, 0.528], ["N", 0.3333, 0.6667, 0.528], ["N", 0.3333, 0.1667, 0.528], ["N", 0.5, 0.5, 0.528], ["N", 0.6667, 0.8333, 0.528], ["N", 0.5, 0.0, 0.528], ["N", 0.6667, 0.3333, 0.528], ["N", 0.8333, 0.6667, 0.528], ["N", 0.8333, 0.1667, 0.528], ["Ga", 0.0, 0.5, 0.4863], ["Ga", 0.1667, 0.8333, 0.4863], ["Ga", 0.0, 0.0, 0.4863], ["Ga", 0.1667, 0.3333, 0.4863], ["Ga", 0.3333, 0.6667, 0.4863], ["Ga", 0.3333, 0.1667, 0.4863], ["Ga", 0.5, 0.5, 0.4863], ["Ga", 0.6667, 0.8333, 0.4863], ["Ga", 0.5, 0.0, 0.4863], ["Ga", 0.6667, 0.3333, 0.4863], ["Ga", 0.8333, 0.6667, 0.4863], ["Ga", 0.8333, 0.1667, 0.4863], ["N", 0.1667, 0.6667, 0.4727], ["N", 0.3333, 1.0, 0.4727], ["N", 0.1667, 0.1667, 0.4727], ["N", 0.3333, 0.5, 0.4727], ["N", 0.5, 0.8333, 0.4727], ["N", 0.5, 0.3333, 0.4727], ["N", 0.6667, 0.6667, 0.4727], ["N", 0.8333, 1.0, 0.4727], ["N", 0.6667, 0.1667, 0.4727], ["N", 0.8333, 0.5, 0.4727], ["N", 0.0, 0.8333, 0.4727], ["N", 1.0, 0.3333, 0.4727], ["Ga", 0.1667, 0.6667, 0.4311], ["Ga", 0.3333, 1.0, 0.4311], ["Ga", 0.1667, 0.1667, 0.4311], ["Ga", 0.3333, 0.5, 0.4311], ["Ga", 0.5, 0.8333, 0.4311], ["Ga", 0.5, 0.3333, 0.4311], ["Ga", 0.6667, 0.6667, 0.4311], ["Ga", 0.8333, 1.0, 0.4311], ["Ga", 0.6667, 0.1667, 0.4311], ["Ga", 0.8333, 0.5, 0.4311], ["Ga", 0.0, 0.8333, 0.4311], ["Ga", 1.0, 0.3333, 0.4311], ["N", 0.0, 0.5, 0.4175], ["N", 0.1667, 0.8333, 0.4175], ["N", 0.0, 0.0, 0.4175], ["N", 0.1667, 0.3333, 0.4175], ["N", 0.3333, 0.6667, 0.4175], ["N", 0.3333, 0.1667, 0.4175], ["N", 0.5, 0.5, 0.4175], ["N", 0.6667, 0.8333, 0.4175], ["N", 0.5, 0.0, 0.4175], ["N", 0.6667, 0.3333, 0.4175], ["N", 0.8333, 0.6667, 0.4175], ["N", 0.8333, 0.1667, 0.4175], ["Ga", 0.0, 0.5, 0.3758], ["Ga", 0.1667, 0.8333, 0.3758], ["Ga", 0.0, 0.0, 0.3758], ["Ga", 0.1667, 0.3333, 0.3758], ["Ga", 0.3333, 0.6667, 0.3758], ["Ga", 0.3333, 0.1667, 0.3758], ["Ga", 0.5, 0.5, 0.3758], ["Ga", 0.6667, 0.8333, 0.3758], ["Ga", 0.5, 0.0, 0.3758], ["Ga", 0.6667, 0.3333, 0.3758], ["Ga", 0.8333, 0.6667, 0.3758], ["Ga", 0.8333, 0.1667, 0.3758], ["N", 0.1667, 0.6667, 0.3622], ["N", 0.3333, 1.0, 0.3622], ["N", 0.1667, 0.1667, 0.3622], ["N", 0.3333, 0.5, 0.3622], ["N", 0.5, 0.8333, 0.3622], ["N", 0.5, 0.3333, 0.3622], ["N", 0.6667, 0.6667, 0.3622], ["N", 0.8333, 1.0, 0.3622], ["N", 0.6667, 0.1667, 0.3622], ["N", 0.8333, 0.5, 0.3622], ["N", 0.0, 0.8333, 0.3622], ["N", 1.0, 0.3333, 0.3622], ["H", 0.3333, 1.0, 0.3405], ["H", 0.1667, 0.1667, 0.3405], ["H", 0.3333, 0.5, 0.3405], ["H", 0.5, 0.8333, 0.3405], ["H", 0.6667, 0.6667, 0.3405], ["H", 0.6667, 0.1667, 0.3405], ["H", 0.8333, 0.5, 0.3405], ["H", 0.0, 0.8333, 0.3405], ["H", 1.0, 0.3333, 0.3405], ["Ga", 0.9981, 0.4994, 0.0021], ["Ga", 0.164, 0.827, 0.9986], ["Ga", 0.9976, 0.0029, 0.9984], ["Ga", 0.1665, 0.3325, 0.0039], ["Ga", 0.3281, 0.6621, 0.0012], ["Ga", 0.3312, 0.1667, 0.0003], ["Ga", 0.5008, 0.5039, 0.0003], ["Ga", 0.6652, 0.8336, 0.9977], ["Ga", 0.4968, 0.9967, 0.9991], ["Ga", 0.6604, 0.3299, 0.0003], ["Ga", 0.832, 0.6708, 0.0], ["Ga", 0.8306, 0.1686, 0.0], ["N", 0.1633, 0.6653, 0.015], ["N", 0.3289, 0.9971, 0.0124], ["N", 0.1648, 0.1626, 0.0144], ["N", 0.3331, 0.5003, 0.0149], ["N", 0.4968, 0.8305, 0.0124], ["N", 0.4976, 0.3338, 0.0138], ["N", 0.6653, 0.669, 0.0139], ["N", 0.8315, 0.0021, 0.0131], ["N", 0.663, 0.1644, 0.0136], ["N", 0.8293, 0.4993, 0.0126], ["N", 0.0036, 0.8379, 0.0126], ["N", 0.9985, 0.3338, 0.0145], ["Ga", 0.1666, 0.6672, 0.0559], ["Ga", 0.3324, 0.9992, 0.0545], ["Ga", 0.1661, 0.1647, 0.0556], ["Ga", 0.3341, 0.5007, 0.0559], ["Ga", 0.5005, 0.8333, 0.0545], ["Ga", 0.4997, 0.3337, 0.0552], ["Ga", 0.6664, 0.6675, 0.055], ["Ga", 0.8331, 1.0, 0.0546], ["Ga", 0.6662, 0.1661, 0.0551], ["Ga", 0.8323, 0.5002, 0.055], ["Ga", 0.0014, 0.8348, 0.0545], ["Ga", 0.9993, 0.3331, 0.0559], ["N", 0.0, 0.5, 0.0689], ["N", 0.1667, 0.8333, 0.0689], ["N", 0.0, 0.0, 0.0689], ["N", 0.1667, 0.3333, 0.0689], ["N", 0.3333, 0.6667, 0.0689], ["N", 0.3333, 0.1667, 0.0689], ["N", 0.5, 0.5, 0.0689], ["N", 0.6667, 0.8333, 0.0689], ["N", 0.5, 0.0, 0.0689], ["N", 0.6667, 0.3333, 0.0689], ["N", 0.8333, 0.6667, 0.0689], ["N", 0.8333, 0.1667, 0.0689], ["Ga", 0.0, 0.5, 0.1105], ["Ga", 0.1667, 0.8333, 0.1105], ["Ga", 0.0, 0.0, 0.1105], ["Ga", 0.1667, 0.3333, 0.1105], ["Ga", 0.3333, 0.6667, 0.1105], ["Ga", 0.3333, 0.1667, 0.1105], ["Ga", 0.5, 0.5, 0.1105], ["Ga", 0.6667, 0.8333, 0.1105], ["Ga", 0.5, 0.0, 0.1105], ["Ga", 0.6667, 0.3333, 0.1105], ["Ga", 0.8333, 0.6667, 0.1105], ["Ga", 0.8333, 0.1667, 0.1105], ["N", 0.1667, 0.6667, 0.1241], ["N", 0.3333, 1.0, 0.1241], ["N", 0.1667, 0.1667, 0.1241], ["N", 0.3333, 0.5, 0.1241], ["N", 0.5, 0.8333, 0.1241], ["N", 0.5, 0.3333, 0.1241], ["N", 0.6667, 0.6667, 0.1241], ["N", 0.8333, 1.0, 0.1241], ["N", 0.6667, 0.1667, 0.1241], ["N", 0.8333, 0.5, 0.1241], ["N", 0.0, 0.8333, 0.1241], ["N", 1.0, 0.3333, 0.1241], ["Ga", 0.1667, 0.6667, 0.1657], ["Ga", 0.3333, 1.0, 0.1657], ["Ga", 0.1667, 0.1667, 0.1657], ["Ga", 0.3333, 0.5, 0.1657], ["Ga", 0.5, 0.8333, 0.1657], ["Ga", 0.5, 0.3333, 0.1657], ["Ga", 0.6667, 0.6667, 0.1657], ["Ga", 0.8333, 1.0, 0.1657], ["Ga", 0.6667, 0.1667, 0.1657], ["Ga", 0.8333, 0.5, 0.1657], ["Ga", 0.0, 0.8333, 0.1657], ["Ga", 1.0, 0.3333, 0.1657], ["N", 0.0, 0.5, 0.1793], ["N", 0.1667, 0.8333, 0.1793], ["N", 0.0, 0.0, 0.1793], ["N", 0.1667, 0.3333, 0.1793], ["N", 0.3333, 0.6667, 0.1793], ["N", 0.3333, 0.1667, 0.1793], ["N", 0.5, 0.5, 0.1793], ["N", 0.6667, 0.8333, 0.1793], ["N", 0.5, 0.0, 0.1793], ["N", 0.6667, 0.3333, 0.1793], ["N", 0.8333, 0.6667, 0.1793], ["N", 0.8333, 0.1667, 0.1793], ["Ga", 0.0, 0.5, 0.221], ["Ga", 0.1667, 0.8333, 0.221], ["Ga", 0.0, 0.0, 0.221], ["Ga", 0.1667, 0.3333, 0.221], ["Ga", 0.3333, 0.6667, 0.221], ["Ga", 0.3333, 0.1667, 0.221], ["Ga", 0.5, 0.5, 0.221], ["Ga", 0.6667, 0.8333, 0.221], ["Ga", 0.5, 0.0, 0.221], ["Ga", 0.6667, 0.3333, 0.221], ["Ga", 0.8333, 0.6667, 0.221], ["Ga", 0.8333, 0.1667, 0.221], ["N", 0.1667, 0.6667, 0.2346], ["N", 0.3333, 1.0, 0.2346], ["N", 0.1667, 0.1667, 0.2346], ["N", 0.3333, 0.5, 0.2346], ["N", 0.5, 0.8333, 0.2346], ["N", 0.5, 0.3333, 0.2346], ["N", 0.6667, 0.6667, 0.2346], ["N", 0.8333, 1.0, 0.2346], ["N", 0.6667, 0.1667, 0.2346], ["N", 0.8333, 0.5, 0.2346], ["N", 0.0, 0.8333, 0.2346], ["N", 1.0, 0.3333, 0.2346], ["H", 0.3333, 1.0, 0.2563], ["H", 0.1667, 0.1667, 0.2563], ["H", 0.3333, 0.5, 0.2563], ["H", 0.5, 0.8333, 0.2563], ["H", 0.6667, 0.6667, 0.2563], ["H", 0.6667, 0.1667, 0.2563], ["H", 0.8333, 0.5, 0.2563], ["H", 0.0, 0.8333, 0.2563], ["H", 1.0, 0.3333, 0.2563], ["O", 0.548, 0.5295, 0.765], ["O", 0.4445, 0.7712, 0.6892], ["O", 0.7524, 0.3739, 0.8568], ["O", 0.8413, 0.3387, 0.7285], ["O", 0.1685, 0.3071, 0.9654], ["O", 0.2286, 0.721, 0.8136], ["Hf", 0.8182, 0.8803, 0.665], ["O", 0.3481, 0.1899, 0.96], ["O", 0.4687, 0.9829, 0.8537], ["O", 0.8547, 0.2165, 0.9613], ["Hf", 0.6386, 0.1584, 0.8633], ["O", 0.9825, 0.0253, 0.9586], ["P", 0.3397, 0.1602, 0.8846], ["O", 0.6836, 0.1502, 0.768], ["O", 0.0071, 0.6167, 0.7658], ["Hf", 0.9074, 0.2035, 0.7052], ["Hf", 0.5642, 0.9563, 0.669], ["O", 0.7332, 0.3254, 0.6348], ["Hf", 0.0039, 0.2065, 0.9378], ["P", 0.8786, 0.5168, 0.8527], ["P", 0.1555, 0.6376, 0.9491], ["O", 0.9494, 0.1343, 0.7438], ["O", 0.0628, 0.119, 0.7913], ["O", 0.1749, 0.9299, 0.7237], ["O", 0.6061, 0.1422, 0.6949], ["O", 0.1224, 0.7939, 0.6355], ["O", 0.8864, 0.3329, 0.6766], ["O", 0.1863, 0.2869, 0.6369], ["O", 0.5988, 0.4054, 0.6703], ["Hf", 0.1274, 0.2901, 0.7646], ["O", 0.9241, 0.0585, 0.905], ["O", 0.1576, 0.6119, 0.9175], ["O", 0.9769, 0.9052, 0.6935], ["O", 0.2736, 0.6221, 0.9631], ["O", 0.1294, 0.4323, 0.7347], ["O", 0.5426, 0.4056, 0.8198], ["P", 0.844, 0.6583, 0.9006], ["Hf", 0.3632, 0.9386, 0.8186], ["Hf", 0.3386, 0.3547, 0.9406], ["O", 0.4343, 0.144, 0.8083], ["O", 0.6468, 0.3079, 0.9606], ["O", 0.2283, 0.9014, 0.7749], ["Hf", 0.4488, 0.1815, 0.6671], ["O", 0.846, 0.7121, 0.9629], ["P", 0.9101, 0.101, 0.8737], ["O", 0.1644, 0.7746, 0.9592], ["O", 0.4757, 0.6468, 0.8013], ["O", 0.2802, 0.233, 0.8245], ["Hf", 0.8297, 0.8387, 0.9381], ["P", 0.4598, 0.4155, 0.7416], ["O", 0.0704, 0.219, 0.6851], ["Hf", 0.622, 0.2115, 0.7337], ["O", 0.3159, 0.3145, 0.7548], ["P", 0.2781, 0.9019, 0.744], ["O", 0.0064, 0.5221, 0.866], ["O", 0.4283, 0.6637, 0.7501], ["Hf", 0.8112, 0.3566, 0.9336], ["O", 0.7623, 0.0805, 0.8721], ["Hf", 0.1214, 0.4493, 0.8869], ["O", 0.4824, 0.5027, 0.9616], ["O", 0.452, 0.2172, 0.8591], ["Hf", 0.2316, 0.7613, 0.6627], ["O", 0.0204, 0.2511, 0.8661], ["O", 0.6796, 0.7879, 0.7678], ["Hf", 0.0478, 0.7396, 0.7986], ["P", 0.6443, 0.5427, 0.6542], ["P", 0.5337, 0.6657, 0.7709], ["O", 0.6607, 0.8694, 0.6402], ["Hf", 0.0179, 0.54, 0.7287], ["O", 0.5228, 0.9414, 0.7959], ["O", 0.364, 0.9615, 0.6746], ["O", 0.541, 0.3384, 0.7364], ["O", 0.173, 0.9155, 0.8293], ["O", 0.3888, 0.1775, 0.6309], ["O", 0.941, 0.8493, 0.7449], ["O", 0.9442, 0.3218, 0.9125], ["O", 0.8307, 0.5258, 0.9147], ["O", 0.684, 0.8474, 0.9594], ["O", 0.9531, 0.8614, 0.8023], ["Hf", 0.0957, 0.0431, 0.8293], ["O", 0.1527, 0.6041, 0.6935], ["O", 0.7705, 0.0172, 0.6884], ["O", 0.2998, 0.2335, 0.6791], ["O", 0.6492, 0.2131, 0.9088], ["O", 0.4212, 0.0303, 0.7399], ["O", 0.4463, 0.4881, 0.7161], ["O", 0.1538, 0.4168, 0.7957], ["O", 0.1964, 0.1087, 0.873], ["O", 0.2675, 0.5296, 0.8574], ["O", 0.2763, 0.4534, 0.6775], ["O", 0.0083, 0.5129, 0.961], ["O", 0.5178, 0.5237, 0.6365], ["O", 0.2586, 0.7614, 0.7361], ["Hf", 0.8856, 0.9531, 0.7733], ["P", 0.6704, 0.0708, 0.7957], ["O", 0.9254, 0.0022, 0.8531], ["O", 0.546, 0.0441, 0.6351], ["O", 0.9971, 0.4699, 0.6335], ["O", 0.337, 0.7217, 0.6357], ["O", 0.9739, 0.6892, 0.7112], ["P", 0.0098, 0.8381, 0.7178], ["Hf", 0.3276, 0.597, 0.7094], ["Hf", 0.2828, 0.5759, 0.8177], ["O", 0.4008, 0.2864, 0.9056], ["O", 0.9121, 0.572, 0.8225], ["O", 0.3591, 0.0517, 0.9012], ["O", 0.6948, 0.1655, 0.8213], ["O", 0.7181, 0.6762, 0.9069], ["O", 0.77, 0.5856, 0.6338], ["Hf", 0.4818, 0.1413, 0.9372], ["O", 0.7817, 0.0285, 0.796], ["O", 0.4819, 0.0036, 0.9605], ["O", 0.9445, 0.9447, 0.6344], ["O", 0.8489, 0.6294, 0.8676], ["P", 0.2136, 0.301, 0.6688], ["P", 0.8701, 0.3335, 0.6444], ["P", 0.4311, 0.2629, 0.8247], ["O", 0.9703, 0.7934, 0.9094], ["O", 0.8688, 0.2006, 0.6334], ["O", 0.1891, 0.3504, 0.914], ["O", 0.6961, 0.6707, 0.6744]]}, "definitions": "The barrier for holes is the channel's valence edge less the insulator's, and that for electrons is the insulator's conduction edge less the channel's. By our own rule, the glass's valence edge passes over one filled level for every 20 anions, which in oxides usually puts it 0.2 to 0.7 eV under the highest, and with nitrogen can put it further. Its conduction edge passes over up to as many empty levels that are spread over fewer than ten atoms.", "run_times": ["r²SCAN and HSE06 on the channel's crystal (4 atoms): 11 s on 16 vCPUs (Intel Xeon).", "melt, quench and vibrations of the glass with PET-MAD, 6 runs (96 atoms): 1,953 to 2,842 s each on 4 vCPUs (AMD EPYC).", "r²SCAN relaxation of the glass in the DFT code, 6 runs (96 atoms): 174 to 412 s each on 16 vCPUs (AMD EPYC, Intel Xeon).", "levels of the glass in the DFT code, once with HSE06 and twice with dielectric-dependent PBE0, 6 runs (96 atoms): 383 to 641 s each on 16 vCPUs (AMD EPYC, Intel Xeon).", "melt and quench of the insulator on the channel with PET-MAD, 10 runs (289 atoms): 849 to 1,989 s each on 16 vCPUs (AMD EPYC, Intel Xeon).", "r²SCAN relaxation of the stack in the DFT code, 10 runs (379 atoms): 580 to 1,267 s each on 16 vCPUs (Intel Xeon)."]}